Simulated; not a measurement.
{"formula": "SrLaMg6", "space_group": "Amm2", "property": "relaxed structure and formation energy", "method": {"name": "r²SCAN", "program": "dft", "known_error": "On alloys and other crystals with few anions or none in our tests, it missed measured formation enthalpies by 0.05 eV per atom and volumes by 1.5% on average. Its competing phases and elements may have used any of our builds. Put on one zero, their energies agreed within 0.13 meV per atom in nine of ten, but about one magnetic run in fifty ended in another state."}, "notes": ["A learned potential took the relaxation's first steps, and DFT finished it. No distortion of lower symmetry was looked for, except any that an order of spins or orbitals brings, so the crystal may be unstable against one.", "The hull is built from a list of measured and predicted phases of these elements, in the same method. Most of those were relaxed by a learned potential and then loosely by DFT, which in a few left the potential's cell as it was.", "The states at the Fermi level are averaged over about 0.1 eV.", "A label such as Mg1 counts that element's sites, in the structure's order.", "The formation energy is relative to fcc Sr (ferromagnetic in r²SCAN, unlike the real metal; the moments lower that metal by about 8 meV per Sr atom), double hcp La and hcp Mg.", "The relaxed crystal is itself among the listed phases, one from the Materials Project."], "caution": "Some of these results are doubtful; see the notes after them.", "values": {"formation_energy_eV_per_atom": -0.038, "energy_above_hull_meV_per_atom": 85, "cohesive_energy_eV_per_atom": 2.04, "band_gap_eV": 0.0, "states_at_fermi_level_per_eV_per_atom": 0.91, "unenhanced_sommerfeld_coefficient_mJ_per_K2_per_mol_of_atoms": 2.14, "density_g_per_cm3": 2.69, "volume_Å3_per_atom": 28.76, "magnetic_order": "none", "dimensions_of_bonding": 3, "is_polar": true, "nearest_neighbours_Å": {"Mg–Mg": 3.12, "La–Mg": 3.42, "Sr–Mg": 3.47}, "neighbours": {"Sr": "12 Mg at 3.47 to 3.64 Å [anticuboctahedron]", "La": "12 Mg (6 at 3.42, 4 at 3.51 and 2 at 3.64 Å) [anticuboctahedron]", "Mg1": "8 Mg (4 at 3.22, 2 at 3.40 and 2 at 3.61 Å), 2 La at 3.42 Å and 2 Sr at 3.64 Å [anticuboctahedron]", "Mg2": "6 Mg (4 at 3.22 and 2 at 3.25 Å), 2 Sr at 3.49 Å and 2 La at 3.64 Å", "Mg3": "7 Mg at 3.22 to 3.61 Å, 2 La at 3.42 Å and 2 Sr at 3.49 and 3.52 Å", "Mg4": "6 Mg at 3.12 to 3.32 Å, 2 Sr at 3.47 Å and 2 La at 3.51 Å"}, "lowest_mixture_of_other_formulas": [{"formula": "LaMg3", "space_group": "Fm-3m", "share_of_atoms": 0.409, "formation_energy_eV_per_atom": -0.152, "structure_is_from": "the Materials Project"}, {"formula": "SrMg2", "space_group": "P6_3/mmc", "share_of_atoms": 0.375, "formation_energy_eV_per_atom": -0.111, "structure_is_from": "the Materials Project"}, {"formula": "La2Mg17", "space_group": "P6_3/mmc", "share_of_atoms": 0.216, "formation_energy_eV_per_atom": -0.093, "structure_is_from": "the Materials Project"}], "energy_above_that_mixture_meV_per_atom": 85}, "structure": {"cell": {"a": 5.287, "b": 7.283, "c": 11.949}, "sites": [["Sr", "2a", 0, 0, 0], ["La", "2b", 0.5, 0, 0.3079], ["Mg", "2a", 0, 0, 0.4895], ["Mg", "2b", 0.5, 0, 0.8095], ["Mg", "4d", 0, 0.2233, 0.739], ["Mg", "4e", 0.5, 0.2141, 0.571]], "relaxed_in": "r²SCAN", "before_relaxation": {"source": "a calculated one from the Alexandria database", "space_group": "Amm2", "cell": {"a": 5.285, "b": 7.339, "c": 11.833}, "sites": [["Sr", "2a", 0, 0, 0], ["La", "2b", 0.5, 0, 0.2977], ["Mg", "2a", 0, 0, 0.48], ["Mg", "2b", 0.5, 0, 0.8067], ["Mg", "4d", 0, 0.22, 0.7369], ["Mg", "4e", 0.5, 0.212, 0.5622]]}}, "notes_on_the_results": {"notes": ["Learned potentials relaxed some other structures of this formula and put them higher, and DFT didn't calculate them, so one may still be lower.", "No lower state came from starting with parallel or opposed spins. The first, coarse run had moments, which died in the relaxation."]}, "run_times": {"relaxation_and_ground_state": ["The learned potential PET-MAD, first guess at the structure, which DFT may not use (8 atoms): 14 s on 4 vCPUs (AMD EPYC).", "r²SCAN single point, 10 runs (8 atoms): from 9 s (175 k-points, light settings) to 28 s (175 k-points, spin-polarised, light settings) on 4 vCPUs (AMD EPYC), summing to 2.8 min.", "r²SCAN single point, 5 runs (16 atoms, spin-polarised, light settings): from 9 s (80 k-points) to 22 s (126 k-points) on 16 vCPUs (AMD EPYC), summing to 75 s.", "r²SCAN relaxation, 2 runs (8 atoms, 192 k-points, spin-polarised, 7 steps): 41 to 57 s each on 16 vCPUs (AMD EPYC).", "r²SCAN single point with band energies (8 atoms, 192 k-points, bands at 166 k-points): 9 s on 16 vCPUs (AMD EPYC).", "Together these used 61 vCPU-minutes."]}}